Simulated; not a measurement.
{"material": "amorphous Al₅₉Li₃₄Si₇ oxide", "nominal_atomic_percent": {"Al": 26.88, "Li": 15.49, "O": 54.44, "Si": 3.19}, "how_its_cells_were_made": "The learned potential PET-MAD-S 1.6 cooled 6 melts of about 99 atoms (starting temperature 3400 to 3800 K) at 94 to 110 K/ps, with its pressure corrected to DFT's, to 45% of their starting temperature, and then to 300 K in a few ps. VASP, in r²SCAN+rVV10 without spin, then relaxed each glass's atoms and volume at 0 K. Springs kept the hot anions from pairing. So fast a quench leaves more disorder than a real glass has, and the composition may really crystallise or unmix.", "cell": "Number 5 of 6. One cell's values scatter about the glass's.", "atoms_in_the_cell": {"Al": 26, "Li": 16, "O": 55, "Si": 4}, "structure": {"method": "A learned potential's quench, last relaxed in r²SCAN+rVV10 by our DFT code.", "cubic_cell_side_angstrom": 10.343, "positions_angstrom": {"Al": [[5.49, 5.97, 2.25], [8.18, 5.85, 0.59], [5.02, 2.49, 2.29], [1.68, 2.23, 8.09], [3.11, 8.65, 4.31], [9.15, 1.51, 4.33], [2.47, 7.28, 8.78], [2.67, 0.46, 2.67], [2.45, 3.66, 2.67], [4.42, 8.13, 6.71], [10.0, 4.38, 2.7], [7.43, 3.63, 2.86], [7.41, 1.68, 6.92], [1.81, 1.4, 5.14], [8.97, 8.05, 9.19], [4.7, 10.1, 9.35], [3.32, 5.47, 5.2], [0.33, 7.68, 6.69], [5.61, 3.23, 5.31], [6.53, 5.78, 5.32], [6.01, 8.29, 4.56], [7.17, 1.07, 0.56], [3.53, 7.94, 1.07], [6.54, 8.33, 0.41], [8.33, 9.36, 2.64], [2.99, 1.65, 0.38]], "Li": [[6.29, 0.75, 4.08], [6.94, 9.29, 7.7], [4.98, 2.5, 8.55], [5.97, 6.78, 8.29], [4.56, 4.56, 0.23], [0.25, 9.8, 4.4], [1.42, 9.86, 10.22], [10.2, 1.4, 1.62], [2.06, 10.13, 7.84], [9.27, 3.34, 9.11], [4.43, 0.71, 6.42], [4.15, 5.02, 7.66], [1.8, 4.31, 10.3], [7.96, 7.19, 6.7], [8.96, 4.88, 6.01], [0.39, 7.61, 1.08]], "O": [[3.08, 0.31, 9.48], [8.21, 6.61, 4.92], [0.5, 1.0, 8.55], [4.16, 0.93, 1.78], [1.76, 5.67, 8.88], [4.88, 8.78, 0.22], [1.71, 8.31, 7.55], [5.84, 4.26, 2.19], [0.52, 3.57, 7.9], [7.68, 1.39, 5.23], [4.6, 9.28, 5.06], [4.94, 4.88, 5.76], [2.5, 4.7, 6.56], [0.14, 8.03, 4.98], [7.98, 4.78, 9.59], [7.43, 9.69, 1.12], [4.13, 6.32, 1.24], [9.72, 9.5, 9.83], [9.41, 0.3, 3.06], [9.22, 8.14, 7.49], [2.7, 2.83, 9.38], [0.02, 5.67, 3.77], [9.14, 2.99, 3.39], [2.15, 10.14, 4.35], [6.77, 6.78, 1.21], [5.86, 1.05, 9.74], [5.54, 4.31, 8.79], [7.18, 8.06, 9.15], [5.72, 6.7, 3.83], [6.1, 7.57, 6.2], [7.22, 5.5, 7.1], [5.03, 2.25, 4.03], [5.68, 2.15, 6.74], [6.83, 2.04, 2.01], [0.13, 1.27, 5.38], [3.23, 7.26, 5.4], [2.25, 2.14, 3.6], [7.94, 3.13, 7.73], [7.04, 4.14, 4.61], [0.99, 3.96, 1.7], [0.14, 5.9, 6.75], [1.62, 0.84, 1.29], [4.08, 7.01, 8.07], [9.27, 7.86, 2.7], [8.48, 4.8, 1.93], [3.02, 4.94, 3.63], [4.91, 9.58, 7.67], [8.78, 1.57, 10.24], [3.11, 8.78, 2.56], [9.44, 6.87, 0.02], [8.18, 0.43, 7.93], [7.04, 9.35, 3.78], [2.56, 1.47, 6.73], [2.13, 7.99, 0.03], [3.6, 3.23, 1.37]], "Si": [[9.54, 7.02, 4.08], [9.38, 0.55, 9.06], [1.21, 4.97, 7.51], [7.08, 4.4, 8.3]]}}, "density": {"method": "The volume that VASP's r²SCAN+rVV10 gave after the learned potential's quench.", "known_error": "It was 4% from the measured density (root mean square) in 45 oxide glasses and dense films.", "g_per_cm3": 2.71}, "thermal_conductivity": {"method": "Calculated by the harmonic theory of Allen and Feldman, in r²SCAN+rVV10 without spin, by our plane-wave PAW DFT code. That relaxed the cell's atoms again at its volume, to 0.003 eV/Å, and found its force constants by perturbation theory, at 500 eV and Γ. They were interpolated to 4×4×4 wavevectors, with the long-ranged forces of the Born charges. A mode's diffusivity sums its couplings to the others by the heat flux, and we gave that sum's delta function a Gaussian's standard deviation of 1.4 meV, which is four spacings of the lower half of the modes. The modes have Bose–Einstein statistics, and the structure is frozen at every temperature. Anharmonicity, the long free paths of sound waves, any electrons' heat and a film's interfaces are left out.", "known_error": "It usually reads low, and it failed its check on films. For about 55 bulk oxide glasses at room temperature, it gave a median 0.8 of the measured value, and 0.65 to 1.1 for eight in ten. About a quarter of those were measured as diffusivities, which we multiplied by our own heat capacities. For 19 oxide and nitride films the median was 0.8 too, but that range was 0.5 to 1.6, and it predicted the changes between one laboratory's films no better than assuming none. In–Zn and In–Ga–Zn oxides read 0.45 to 0.75, and no oxide of Hf or Zr could be checked. Other temperatures are nearly unchecked, and the cold values can be much lower still, as Si₃N₄'s was at 100 K.", "cautions": ["Some of these results are doubtful; see the notes after them."], "at_300_k_w_per_m_k": 1.36, "along_x_y_and_z_at_300_k_w_per_m_k": [1.28, 1.4, 1.4], "by_temperature_w_per_m_k": {"100 K": 0.57, "150 K": 0.869, "200 K": 1.09, "250 K": 1.25, "300 K": 1.36, "400 K": 1.51, "500 K": 1.59, "600 K": 1.65}, "notes_on_the_results": {"cautions": ["In this cell, halving or doubling the Gaussian changes the value at 100 K by 10%."]}}, "dielectric_response": {"method": "Perturbation theory in r²SCAN+rVV10 by our DFT code, on a shifted 2×2×2 mesh, with the ions' part from the harmonic modes at Γ. One soft mode can dominate that part in a cell.", "known_error": "These weren't themselves checked against measurements. In 356 oxide cells both constants were a median 2% above those of a method in VASP, whose static constant erred by about 25% against measured oxides. That one was 1.6 to 1.8 times too high for five of nine films with much La or Zr, and only 0.4 to 0.6 of the four highest measured constants, those of Nb₂O₅, SrTa₂O₆, LaLuO₃ and a bismuth borate.", "electronic_dielectric_constant": 2.63, "static_dielectric_constant": 7.84, "mean_born_charges_e": {"Al": 2.6, "Li": 1.06, "O": -1.76, "Si": 3.0}}, "run_times": ["r²SCAN+rVV10 relaxation, perturbation theory with a field and Allen–Feldman sums in our DFT code (101 atoms): 329 s on 16 vCPUs (AMD EPYC)."]}